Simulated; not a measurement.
{"formula": "Pd2Pt5P2", "space_group": "P-1", "property": "plasma frequency and Fermi velocity", "method": {"name": "r²SCAN", "program": "The DFT code and BoltzTraP2 26.3.1", "known_error": "In our tests on 28 metals, its plasma frequencies missed the measured ones by 13% in the median and were mostly too high, most of all in the magnets Fe and FeSn, at 1.7 and 2.6 times the measured."}, "notes": ["BoltzTraP2 interpolated the bands from 2102 irreducible k-points. The sums over the Fermi surface are at 300 K, without spin–orbit coupling. The plasma frequency is Drude's, unscreened. All electrons are taken to have one mean free path λ, which isn't calculated. Correlations that make electrons heavier are left out."], "values": {"plasma_frequency_eV": 4.27, "rms_fermi_velocity_1e5_m_per_s": 4.75, "resistivity_times_mean_free_path_1e-16_ohm_m2": 13.5, "lowest_plasma_frequency_eV": 3.81, "highest_plasma_frequency_eV": 4.93, "resistivity_times_mean_free_path_along_best_axis_1e-16_ohm_m2": 10.8, "resistivity_times_mean_free_path_along_worst_axis_1e-16_ohm_m2": 15.9}, "structure": {"cell": {"a": 5.16, "b": 5.159, "c": 5.783, "alpha": 95.37, "beta": 107.49, "gamma": 107.64}, "sites": [["Pd", "2i", 0.4867, 0.7705, 0.6007], ["Pt", "1a", 0, 0, 0], ["Pt", "2i", 0.0964, 0.2646, 0.6271], ["Pt", "2i", 0.3774, 0.7103, 0.0532], ["P", "2i", 0.1179, 0.4277, 0.2579]], "relaxed_in": "r²SCAN", "starting_structure": "a calculated one from the Alexandria database"}, "ground_state": {"method": "r²SCAN", "program": "dft", "energy_above_hull_meV_per_atom": 84, "magnetic_order": "none"}, "notes_on_the_results": {"notes": ["The plasma frequency is 4.93 eV at 23° from [1−11], 3.99 at 13° from [11−1] and 3.81 at 20° from [111], with a root mean square of 4.27. On their own k-mesh, these sums have 0.47 states per eV and atom at the Fermi level.", "The resistivity times λ is 10.8 × 10⁻¹⁶ Ω m² at 26° from [1−11], 15.1 at 19° from c and 15.9 at 21° from the normal to the ac plane, with a harmonic mean of 13.5."]}, "run_times": {"this_property": ["r²SCAN single point with band energies, 6 runs (9 atoms, 336 k-points): from 12 s (bands at 772 k-points) to 45 s (bands at 1,051 k-points) on 16 vCPUs, summing to 2.6 min.", "BoltzTraP2, band interpolation and Boltzmann transport, 3 runs (9 atoms): from 5 s (5 bands, 284 irreducible k-points) to 20 s (6 bands, 2,102 irreducible k-points) on 4 vCPUs (Intel Xeon), summing to 32 s.", "Together these used 44 vCPU-minutes."]}}